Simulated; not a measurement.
{"formula": "Ba2ZnAl5", "space_group": "Cmcm", "property": "Bader charges", "method": {"name": "r²SCAN, with Bader's analysis of the density", "program": "our DFT code", "known_error": "In our tests on over 100 crystals, our DFT code's and VASP's mean charges of an element differed by 0.01 e in the median, and by about 0.3 e at most, in perchlorates, where our DFT code's match a calculation with all the electrons."}, "notes": ["Sites are numbered by element in the order of the structure's list, and are given only where an element's atoms differ by 0.05 e or more.", "A Bader charge is not an oxidation state: in a salt it's usually smaller, and in an alloy it also counts how the atoms share the space.", "Our own script averages the atoms' charges, and gives any maximum of the density on a bond between two like atoms of a non-metal or metalloid to those atoms.", "Electrons between the atoms, as in an electride, count as an atom's unless the density has a maximum there."], "caution": "The crystal's structure or ground state is in some doubt; see the notes after the results.", "structure": {"cell": {"a": 4.74, "b": 17.611, "c": 9.608}, "sites": [["Ba", "4a", 0, 0, 0], ["Ba", "4c", 0, 0.1984, 0.25], ["Zn", "4c", 0, 0.5564, 0.25], ["Al", "4c", 0, 0.4035, 0.25], ["Al", "8f", 0, 0.1891, 0.6086], ["Al", "8f", 0, 0.3501, 0.5164]], "relaxed_in": "r²SCAN", "starting_structure": "a calculated one from the Alexandria database"}, "values": {"mean_charges_e": {"Ba": 1.09, "Zn": -0.81, "Al": -0.27}, "charges_of_unlike_sites_e": {"Ba1": 1.14, "Ba2": 1.04, "Al1": -0.14, "Al2": -0.34, "Al3": -0.28}, "mean_basin_volumes_Å3": {"Ba": 27.3, "Zn": 28.6, "Al": 23.5}}, "ground_state": {"method": "r²SCAN", "program": "our DFT code", "energy_above_hull_meV_per_atom": 88, "magnetic_order": "ferromagnetic", "kind_of_order_is_decided_in_this_method": false}, "notes_on_the_results": {"notes": ["The remaining notes are on the crystal's structure and ground state.", "The magnetic order is undecided, since no order with opposed spins was tried. DFT often gives a metal weak moments that the real one lacks, so this one's may not be real."]}, "run_times": {"this_property": ["Our DFT code, r²SCAN single point with Bader charges, 2 runs (16 atoms, 270 k-points, spin-polarised): 61 to 62 s each on 16 vCPUs (AMD EPYC)."]}}